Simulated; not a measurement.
{"material": "TaNi₂Ga on 6H-SiC(000-1)", "family": "contacts to silicon carbide", "design": {"semiconductor": "6H-SiC", "face": "(000-1)", "contact": "TaNi2Ga"}, "name": "TaNi₂Ga on 6H-SiC(000-1)", "semiconductor": "6H-SiC", "semiconductor_face": "(000-1)", "contact": "TaNi2Ga", "contact_structure": "relaxed from COD 1522471", "contact_space_group": "Fm-3m", "spin": "none, so any magnetic order is left out", "terminating_element": null, "segregated_element": null, "method": "Periodic cells of alternating semiconductor and contact, each with two interfaces and its own orientation of the contact, which takes the strain. The learned potential PET-MAD chose each cell's endings and arrangement. Our DFT code then relaxed all but the semiconductor's middle in r²SCAN (PAW, 480 eV). A barrier joins r²SCAN's Fermi level to the bulk's HSE06 band edges through the electrostatic potential in that middle, with spin–orbit coupling in the valence edge. It is the named face's, and the interface energy is the mean of that face's and the opposite one's. The interface energy is against the bulk semiconductor and the strained contact, whose strain energy is the learned potential's, at the chemical potentials given, which are in the middle of any range that is left free, and against the pure element for any added atoms. That with no reservoir has each cell at the potentials that favour it least, of those that the two crystals allow. A relaxation has settled once its forces are under 0.12 eV/Å and the next step promises under 0.03 eV, or once they are under 0.35 eV/Å and two steps have gained under 0.03 eV.", "check_against_measurements": {"summary": "This method failed its comparison with measurements on such contacts. Against 8 published barriers of cleanly laid or reacted contacts on bare 6H-SiC, it was 0.39 eV off (root mean square), and 0.18 eV too high on average. Seven more, on oxygen-covered 3C-SiC, were 0.71 eV too low. Over all 15, the difference between two contacts was 0.51 eV off, which is worse than the 0.41 eV of predicting none, and had the right sign in only 12 of 23 pairs that differ by 0.2 eV or more. Most compounds, and interface energies, are unchecked. The calculated gaps are 0.11 to 0.14 eV under the measured ones in Hara's thesis (Kyoto University). So these values are this method's, and aren't known to be a real contact's.", "properties": {}}, "notes": ["with one cell, the barrier is that of the arrangement found, and another search could give a different one", "on this polar face the barrier is rough, as the potential's slope in the semiconductor's middle is followed in a straight line to the face", "every interface is clean and at 0 K; the search lets the outer 3 to 4 Å of each crystal mix, which for a reactive metal can take up most or all of the contact, as that may be only 11 Å thick", "the search is short and can miss the lowest arrangement, and the barriers have no image lowering or band bending", "the k-mesh is shifted to leave out the zone's centre, so states at a band's very edge aren't sampled; a negative barrier means that the Fermi level lies in the band, and its size is rough", "VASP supplied the band edges' small steps from the k-mesh to the true extrema, and the spin–orbit shift", "the search could add or remove outer atoms, so the element that meets the contact needn't be the one that usually ends this face"], "electron_barrier_eV": 1.01, "hole_barrier_eV": 1.9, "hse06_band_gap_eV": 2.91, "interface_energy_J_per_m2": 1.6, "interface_energy_with_no_reservoir_J_per_m2": 2.3, "values_are": "means over the cells", "cells_without_a_result": 0, "barrier_standard_error_eV": 0.27, "barrier_standard_error_is": "from the 0.27 eV by which such a contact's cells usually scatter", "chemical_potentials_against_the_elements_eV": {"Si": -0.36, "C": -0.36, "Ta": -0.49, "Ni": -0.25, "Ga": -0.49}, "cells": [{"contact_face": "(111)", "contact_strains_percent": [-2.8, -2.8], "area_angstrom2": 57.4, "formula": "C56Ga16Ni31Si64Ta12", "electron_barrier_eV": 1.01, "hole_barrier_eV": 1.9, "interface_energy_J_per_m2": 1.6, "rough_electron_barrier_at_the_opposite_face_eV": 0.7, "k_mesh": [4, 4, 1], "largest_force_eV_per_angstrom": 0.107, "relaxation_settled": true, "thickest_mixed_layer_angstrom": 0.4, "contact_atoms": 59, "contact_atoms_over_3.6_angstrom_from_the_semiconductors": 36, "structure_from_the_learned_potential": {"lattice_angstrom": [[6.153, 5.329, 0.0], [-7.692, 2.664, 0.0], [4.615, 0.873, 35.704]], "species": ["Ta", "Ta", "Ta", "Ta", "Ni", "Ga", "Ga", "Ga", "Ga", "Ni", "Ni", "Ni", "Si", "Ni", "Ni", "Ni", "Si", "Si", "Si", "Si", "Si", "Si", "Si", "C", "C", "C", "C", "C", "C", "C", "Si", "Si", "Si", "Si", "Si", "Si", "Si", "C", "C", "C", "C", "C", "C", "C", "Si", "Si", "Si", "Si", "Si", "Si", "Si", "C", "C", "C", "C", "C", "C", "C", "Si", "Si", "Si", "Si", "Si", "Si", "Si", "C", "C", "C", "C", "C", "C", "C", "Si", "Si", "Si", "Si", "Si", "Si", "Si", "C", "C", "C", "C", "C", "C", "C", "Si", "Si", "Si", "Si", "Si", "Si", "Si", "C", "C", "C", "C", "C", "C", "C", "Si", "Si", "Si", "Si", "Si", "Si", "Si", "C", "C", "C", "C", "C", "C", "C", "Si", "Si", "Si", "Si", "Si", "Si", "Si", "C", "C", "C", "C", "C", "C", "C", "Si", "Si", "Si", "Si", "Si", "Si", "Si", "Ni", "Ni", "Ni", "Ni", "Ni", "Ni", "Ni", "Ga", "Ga", "Ga", "Ga", "Ni", "Ta", "Ta", "Ta", "Ta", "Ni", "Ni", "Ni", "Ni", "Ga", "Ga", "Ga", "Ga", "Ni", "Ni", "Ni", "Ni", "Ta", "Ta", "Ta", "Ta", "Ni", "Ni", "Ni", "Ni", "Ga", "Ga", "Ga", "Ga", "Ni", "Ni", "Ni", "Ni"], "cartesian_positions_angstrom": [[0.003, 1.783, -14.856], [2.913, 4.594, -14.628], [-0.557, 5.853, -14.629], [-3.889, 2.902, -14.628], [-3.072, 5.336, -14.111], [2.405, 2.184, -13.183], [-1.544, 3.663, -13.186], [5.3, 4.83, -13.181], [1.541, 6.222, -12.813], [-2.339, 1.391, -12.845], [-6.179, 2.614, -12.846], [0.831, 4.005, -12.841], [0.001, 1.784, -12.403], [3.192, 4.234, -12.062], [-1.014, 5.788, -12.061], [-3.708, 3.328, -12.062], [1.451, 4.448, -10.475], [0.048, 7.18, -10.473], [-3.038, 1.7, -10.475], [-1.508, 4.402, -10.377], [-4.667, 4.435, -10.375], [4.634, 4.489, -10.376], [0.0, 1.779, -10.169], [-3.074, 3.531, -9.854], [-1.52, 6.234, -9.855], [3.053, 3.564, -9.852], [1.538, 6.22, -9.805], [-0.008, 3.559, -9.675], [-1.538, 0.882, -9.677], [-6.147, 3.559, -9.675], [1.539, 6.219, -7.902], [-3.083, 3.542, -7.904], [3.069, 3.566, -7.903], [-1.524, 6.219, -7.903], [0.001, 3.567, -7.815], [-1.55, 0.884, -7.816], [-6.142, 3.547, -7.814], [-3.076, 5.33, -7.307], [0.001, 5.349, -7.251], [3.061, 5.322, -7.251], [-4.6, 2.656, -7.251], [-1.539, 7.983, -7.24], [1.549, 2.671, -7.24], [-1.548, 2.672, -7.241], [-4.605, 2.662, -5.349], [-3.076, 5.33, -5.37], [-1.543, 2.67, -5.342], [0.0, 5.339, -5.349], [-0.0, -0.007, -5.342], [1.546, 2.668, -5.342], [3.07, 5.325, -5.349], [-6.15, 3.55, -4.725], [3.084, 3.551, -4.724], [-3.077, 3.56, -4.724], [-1.543, 6.213, -4.724], [-1.541, 0.888, -4.725], [0.002, 3.556, -4.725], [1.539, 6.218, -4.72], [-6.153, 3.553, -2.831], [3.077, 3.553, -2.831], [-3.077, 3.553, -2.831], [-1.538, 6.217, -2.831], [-1.538, 0.888, -2.831], [0.0, 3.553, -2.831], [1.538, 6.217, -2.831], [0.0, 1.776, -2.204], [1.538, 4.441, -2.204], [-4.615, 4.441, -2.204], [4.615, 4.441, -2.204], [-3.077, 1.776, -2.204], [-1.538, 4.441, -2.204], [0.0, 7.105, -2.204], [0.0, 1.776, -0.317], [1.538, 4.441, -0.317], [-4.615, 4.441, -0.317], [4.615, 4.441, -0.317], [-3.077, 1.776, -0.317], [-1.538, 4.441, -0.317], [0.0, 7.105, -0.317], [-4.615, 2.664, 0.307], [-3.077, 5.329, 0.307], [-1.538, 2.664, 0.307], [0.0, 5.329, 0.307], [0.0, 0.0, 0.307], [1.538, 2.664, 0.307], [3.077, 5.329, 0.307], [-4.615, 2.664, 2.2], [-3.077, 5.329, 2.2], [-1.538, 2.664, 2.2], [0.0, 5.329, 2.2], [0.0, 0.0, 2.2], [1.538, 2.664, 2.2], [3.077, 5.329, 2.2], [0.0, 1.776, 2.831], [1.538, 4.441, 2.831], [-4.615, 4.441, 2.831], [4.615, 4.441, 2.831], [-3.077, 1.776, 2.831], [-1.538, 4.441, 2.831], [0.0, 7.105, 2.831], [-0.0, 1.774, 4.703], [1.54, 4.446, 4.721], [-4.612, 4.444, 4.712], [4.618, 4.434, 4.712], [-3.084, 1.773, 4.721], [-1.544, 4.438, 4.712], [0.005, 7.098, 4.721], [-6.147, 3.551, 5.324], [3.078, 3.558, 5.359], [-3.084, 3.549, 5.359], [-1.533, 6.21, 5.359], [-1.541, 0.88, 5.323], [-0.004, 3.555, 5.323], [1.538, 6.215, 5.399], [-6.15, 3.56, 7.192], [-1.532, 0.877, 7.192], [-0.011, 3.547, 7.192], [-1.532, 6.21, 7.249], [-3.084, 3.545, 7.248], [3.076, 3.558, 7.248], [1.538, 6.214, 7.313], [-7.677, 2.667, 7.811], [1.526, 2.672, 7.81], [-1.542, 2.645, 7.81], [-3.077, 5.325, 7.854], [-0.012, 5.299, 7.911], [-4.632, 2.685, 7.912], [3.105, 5.328, 7.911], [0.048, 0.317, 9.666], [1.239, 2.547, 9.668], [-1.285, 2.466, 9.666], [-3.078, 5.326, 9.716], [-4.842, 2.809, 9.809], [-0.015, 5.056, 9.808], [3.32, 5.447, 9.808], [1.54, 6.215, 11.031], [5.023, 4.41, 11.041], [-4.793, 4.802, 11.042], [-1.764, 4.102, 11.042], [0.813, 3.844, 11.567], [-6.31, 2.7, 11.565], [-2.194, 1.446, 11.564], [0.002, 1.778, 12.287], [-3.842, 2.995, 12.312], [2.98, 4.487, 12.312], [-0.676, 5.83, 12.315], [-3.076, 5.33, 12.974], [5.398, 4.995, 13.708], [-1.451, 3.485, 13.709], [2.209, 2.168, 13.709], [1.541, 6.211, 13.816], [-3.831, 3.117, 14.799], [0.002, 1.775, 14.873], [-0.787, 5.772, 14.798], [3.092, 4.411, 14.795], [-6.139, 2.647, 15.645], [-2.323, 1.32, 15.645], [-3.073, 5.32, 15.558], [0.778, 4.011, 15.645], [5.378, 4.85, 16.255], [1.539, 6.218, 16.362], [2.337, 2.226, 16.255], [-1.554, 3.565, 16.256], [3.073, 4.442, 17.398], [-0.761, 5.766, 17.398], [0.004, 1.768, 17.361], [-3.846, 3.098, 17.401], [-6.15, 2.653, 18.486], [-2.307, 1.327, 18.484], [-3.077, 5.328, 18.261], [0.772, 3.986, 18.486], [5.376, 4.841, 19.136], [1.541, 6.207, 19.097], [2.35, 2.22, 19.137], [-1.563, 3.576, 19.138], [3.023, 4.52, 20.017], [-0.66, 5.774, 20.017], [0.003, 1.772, 19.805], [-3.891, 3.002, 20.021]]}, "structure_relaxed_in_r2scan": {"lattice_angstrom": [[6.153, 5.329, 0.0], [-7.692, 2.664, 0.0], [4.646, 0.879, 35.599]], "species": ["Ta", "Ta", "Ta", "Ta", "Ni", "Ga", "Ga", "Ga", "Ga", "Ni", "Ni", "Ni", "Si", "Ni", "Ni", "Ni", "Si", "Si", "Si", "Si", "Si", "Si", "Si", "C", "C", "C", "C", "C", "C", "C", "Si", "Si", "Si", "Si", "Si", "Si", "Si", "C", "C", "C", "C", "C", "C", "C", "Si", "Si", "Si", "Si", "Si", "Si", "Si", "C", "C", "C", "C", "C", "C", "C", "Si", "Si", "Si", "Si", "Si", "Si", "Si", "C", "C", "C", "C", "C", "C", "C", "Si", "Si", "Si", "Si", "Si", "Si", "Si", "C", "C", "C", "C", "C", "C", "C", "Si", "Si", "Si", "Si", "Si", "Si", "Si", "C", "C", "C", "C", "C", "C", "C", "Si", "Si", "Si", "Si", "Si", "Si", "Si", "C", "C", "C", "C", "C", "C", "C", "Si", "Si", "Si", "Si", "Si", "Si", "Si", "C", "C", "C", "C", "C", "C", "C", "Si", "Si", "Si", "Si", "Si", "Si", "Si", "Ni", "Ni", "Ni", "Ni", "Ni", "Ni", "Ni", "Ga", "Ga", "Ga", "Ga", "Ni", "Ta", "Ta", "Ta", "Ta", "Ni", "Ni", "Ni", "Ni", "Ga", "Ga", "Ga", "Ga", "Ni", "Ni", "Ni", "Ni", "Ta", "Ta", "Ta", "Ta", "Ni", "Ni", "Ni", "Ni", "Ga", "Ga", "Ga", "Ga", "Ni", "Ni", "Ni", "Ni"], "cartesian_positions_angstrom": [[-0.027, 1.782, -14.862], [2.936, 4.589, -14.639], [-0.584, 5.834, -14.606], [-3.878, 2.922, -14.64], [-3.095, 5.335, -14.055], [2.369, 2.18, -13.199], [-1.54, 3.639, -13.202], [5.307, 4.852, -13.199], [1.545, 6.228, -12.993], [-2.357, 1.391, -12.807], [-6.178, 2.593, -12.809], [0.841, 4.027, -12.814], [-0.002, 1.783, -12.398], [3.237, 4.189, -12.038], [-1.088, 5.765, -12.036], [-3.706, 3.383, -12.042], [1.426, 4.448, -10.518], [0.061, 7.197, -10.517], [-3.024, 1.675, -10.52], [-1.511, 4.395, -10.36], [-4.67, 4.438, -10.364], [4.639, 4.488, -10.361], [-0.001, 1.775, -10.178], [-3.076, 3.521, -9.852], [-1.513, 6.233, -9.848], [3.048, 3.567, -9.851], [1.538, 6.217, -9.822], [-0.012, 3.554, -9.666], [-1.533, 0.876, -9.664], [-6.146, 3.562, -9.666], [1.537, 6.217, -7.92], [-3.087, 3.533, -7.912], [3.066, 3.571, -7.911], [-1.519, 6.219, -7.91], [0.0, 3.563, -7.818], [-1.548, 0.883, -7.818], [-6.144, 3.546, -7.818], [-3.077, 5.328, -7.311], [0.003, 5.344, -7.247], [3.06, 5.326, -7.247], [-4.604, 2.652, -7.247], [-1.538, 7.982, -7.233], [1.549, 2.671, -7.235], [-1.549, 2.67, -7.232], [-4.608, 2.657, -5.352], [-3.077, 5.327, -5.378], [-1.546, 2.67, -5.343], [-0.0, 5.34, -5.353], [0.0, -0.009, -5.345], [1.547, 2.669, -5.346], [3.067, 5.323, -5.352], [-6.152, 3.552, -4.722], [3.084, 3.55, -4.721], [-3.081, 3.558, -4.721], [-1.545, 6.212, -4.721], [-1.541, 0.887, -4.723], [0.002, 3.556, -4.722], [1.538, 6.216, -4.715], [-6.153, 3.553, -2.831], [3.077, 3.553, -2.831], [-3.077, 3.553, -2.831], [-1.538, 6.217, -2.831], [-1.538, 0.888, -2.831], [0.0, 3.553, -2.831], [1.538, 6.217, -2.831], [0.0, 1.776, -2.204], [1.538, 4.441, -2.204], [-4.615, 4.441, -2.204], [4.615, 4.441, -2.204], [-3.077, 1.776, -2.204], [-1.538, 4.441, -2.204], [0.0, 7.105, -2.204], [0.0, 1.776, -0.317], [1.538, 4.441, -0.317], [-4.615, 4.441, -0.317], [4.615, 4.441, -0.317], [-3.077, 1.776, -0.317], [-1.538, 4.441, -0.317], [0.0, 7.105, -0.317], [-4.615, 2.664, 0.307], [-3.077, 5.329, 0.307], [-1.538, 2.664, 0.307], [0.0, 5.329, 0.307], [0.0, 0.0, 0.307], [1.538, 2.664, 0.307], [3.077, 5.329, 0.307], [-4.615, 2.664, 2.2], [-3.077, 5.329, 2.2], [-1.538, 2.664, 2.2], [0.0, 5.329, 2.2], [0.0, 0.0, 2.2], [1.538, 2.664, 2.2], [3.077, 5.329, 2.2], [0.0, 1.776, 2.831], [1.538, 4.441, 2.831], [-4.615, 4.441, 2.831], [4.615, 4.441, 2.831], [-3.077, 1.776, 2.831], [-1.538, 4.441, 2.831], [0.0, 7.105, 2.831], [-0.001, 1.776, 4.706], [1.543, 4.447, 4.727], [-4.613, 4.445, 4.718], [4.616, 4.434, 4.718], [-3.086, 1.776, 4.727], [-1.547, 4.44, 4.718], [0.003, 7.095, 4.726], [-6.149, 3.55, 5.316], [3.079, 3.558, 5.36], [-3.086, 3.551, 5.361], [-1.536, 6.211, 5.359], [-1.542, 0.882, 5.318], [-0.004, 3.557, 5.316], [1.538, 6.216, 5.396], [-6.149, 3.561, 7.186], [-1.533, 0.878, 7.188], [-0.013, 3.55, 7.186], [-1.536, 6.209, 7.259], [-3.085, 3.552, 7.264], [3.08, 3.559, 7.262], [1.538, 6.215, 7.323], [-7.675, 2.674, 7.797], [1.518, 2.672, 7.798], [-1.537, 2.643, 7.801], [-3.078, 5.329, 7.868], [-0.011, 5.294, 7.911], [-4.64, 2.687, 7.916], [3.11, 5.336, 7.916], [0.051, 0.298, 9.654], [1.257, 2.556, 9.654], [-1.302, 2.461, 9.658], [-3.072, 5.338, 9.749], [-4.881, 2.804, 9.813], [-0.011, 5.037, 9.808], [3.318, 5.478, 9.815], [1.521, 6.212, 11.049], [5.012, 4.458, 11.04], [-4.822, 4.784, 11.036], [-1.743, 4.08, 11.037], [0.825, 3.816, 11.546], [-6.344, 2.707, 11.569], [-2.203, 1.479, 11.553], [-0.016, 1.783, 12.296], [-3.883, 2.995, 12.304], [2.98, 4.515, 12.299], [-0.665, 5.805, 12.294], [-3.092, 5.332, 12.878], [5.415, 4.959, 13.703], [-1.494, 3.496, 13.705], [2.215, 2.188, 13.717], [1.522, 6.212, 13.826], [-3.864, 3.104, 14.761], [-0.015, 1.774, 14.865], [-0.784, 5.757, 14.752], [3.086, 4.433, 14.748], [-6.145, 2.658, 15.568], [-2.329, 1.326, 15.552], [-3.092, 5.319, 15.435], [0.79, 3.996, 15.562], [5.38, 4.836, 16.311], [1.533, 6.212, 16.381], [2.361, 2.22, 16.418], [-1.548, 3.596, 16.308], [3.082, 4.482, 17.337], [-0.748, 5.771, 17.325], [-0.028, 1.768, 17.319], [-3.817, 3.061, 17.341], [-6.137, 2.654, 18.291], [-2.316, 1.324, 18.403], [-3.089, 5.318, 17.991], [0.78, 4.002, 18.302], [5.392, 4.817, 19.045], [1.539, 6.214, 19.079], [2.378, 2.226, 19.046], [-1.551, 3.608, 19.056], [3.071, 4.51, 19.923], [-0.674, 5.783, 19.939], [0.02, 1.772, 19.707], [-3.832, 3.037, 19.932]]}}], "notes_on_the_results": {"notes": ["the search could add or remove atoms at the chemical potentials given, as if from a reservoir, and the interface energy includes what that gained; had the two crystals been their only source, with pure elements left over, the same cells would give 2.30 J/m², or less if those elements reacted in turn"]}, "run_times": ["structure search with the learned potential PET-MAD (179 atoms): 564 s on 16 vCPUs (Intel Xeon).", "r²SCAN relaxation in our DFT code (179 atoms): 540 s on 16 vCPUs (Intel Xeon).", "r²SCAN single point in our DFT code (179 atoms): 1,199 s on 16 vCPUs (Intel Xeon)."]}